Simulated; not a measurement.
{"material": "R-3m Ti₈C₅(0001) on P6₃/mmc Ta₄AlC₃(0001)", "family": "joints between two conductors", "design": {"substrate": "Ta4AlC3", "film": "Ti8C5", "fit": 1}, "method": "One abrupt interface between two stoichiometric slabs in vacuum, at 0 K, with the film strained to the substrate. Indices are on the axes of each space group's standard setting. Each crystal was relaxed beforehand in r²SCAN+rVV10 in VASP. The learned potential PET-MAD ranked its faces and endings, and with D3 chose the arrangement, and but for magnetic metals and some other magnets set the film's thinning and inner displacements and each slab's far face, which DFT holds as they are. r²SCAN+rVV10 in our DFT code (PAW, 480 eV, dipole correction) relaxed up to 6 Å on each side of the interface, and the same atoms of each slab alone, for up to three pairs of endings. The values are those of the pair with the highest work of separation less the cost of its two cuts, which is the potential's less what the bare slabs gain in DFT.", "check_against_measurements": {"summary": "The works were compared with published values for 30 pairs. The 6 pairs of solid elements, whose values rest on estimated surface energies, were 0.27 J/m² off (root mean square), but the 24 of a metal on a carbide, nitride or boride, mostly measured as liquid drops and then raised by 28% (the median by which the solid metals' calculated surface energies exceed their liquids' measured surface tensions), were 1.3 J/m² too high on average, and their differences hardly beat predicting none (1.15 against 1.26 J/m²). The work functions of 41 faces, nearly all of elements, were 0.31 eV off, and 0.11 eV too low on average. Works between other compounds, and the distance, are unchecked. About a fifth of the library was added after this comparison: most of its magnets, ordered alloys and semimetals, every crystal of over 24 atoms, and those with Pr, Nd or a noble gas.", "properties": {"work of separation": {"bar": "missed, with an error in a change of 1.18 J/m², against a bar of 0.45 and 1.44 for predicting no change", "least_change_taken_as_resolved": "1.45 J/m²"}, "contact potential": {"bar": "missed, with an error in a change of 0.41 eV, against a bar of 0.30 and 0.82 for predicting no change", "least_change_taken_as_resolved": "0.45 eV"}}}, "warnings": ["Nothing tests how far the two crystals would react in time, or whether this interface could be grown. Other faces, endings or oxygen contents can give very different values."], "substrate": {"formula": "Ta4AlC3", "space_group": "P6_3/mmc", "lattice_lengths_A": [3.118, 3.118, 24.13], "face": "(0001)", "cells_in_the_ending": 1, "outer_planes_before_relaxing": "Ta, C at 1.2 Å, Ta at 2.5 Å", "on_the_relaxed_bare_face": "each element's outermost atom lies at a depth of 0.0 Å for Ta, 1.2 Å for C and 9.8 Å for Al", "bare_work_function_eV": 4.94}, "film": {"formula": "Ti8C5", "space_group": "R-3m", "lattice_lengths_A": [6.117, 6.117, 14.826], "face": "(0001)", "cells_in_the_ending": 1, "outer_planes_before_relaxing": "C, Ti₄ at 1.3 Å, C₄ at 2.5 Å", "on_the_relaxed_bare_face": "each element's outermost atom lies at a depth of 0.0 Å for C and 1.1 Å for Ti", "note": "The lattice lengths are the unstrained crystal's, and the bare levels the strained film's.", "bare_work_function_eV": 4.75}, "fit": "1 cell of Ti₈C₅(0001) on 4 of Ta₄AlC₃(0001), with [1-210] along [11-20], in 33.7 Å² and 71 atoms; the film is strained by +2.0% and +2.0% in the plane and −0.9% along its normal", "values": {"work_of_separation_J_per_m2": 5.8, "shortest_distance_across_A": 2.2, "contact_potential_eV": -0.18}, "standard_errors": {}, "definitions": {"work_of_separation_J_per_m2": "The energy to part the interface into two relaxed slabs, with the film still strained.", "shortest_distance_across_A": "The shortest distance between an atom of the substrate and one of the film.", "contact_potential_eV": "The film's work function less the substrate's, on the bare faces that join."}, "search": ["the learned potential PET-MAD, with D3's dispersion, relaxed 64 placings of 4 pairs of endings, and has a work of separation of 6.49 J/m² for this one", "Ta₄AlC₃ ends, before relaxing and in one cell of its face, in Ta, C at 1.2 Å, Ta at 2.5 Å", "Ti₈C₅ ends, before relaxing and in one cell of its face, in C, Ti₄ at 1.3 Å, C₄ at 2.5 Å"], "other_endings": ["in the same DFT with Ti₈C₅ ending in Ti₄, C₄ at 1.2 Å, Ti₄ at 2.3 Å, which ranks 0.81 J/m² behind: contact potential −0.24 eV and work of separation 5.00 J/m², with a bare work function of 4.70 eV for Ti₈C₅ and Ti–Ta nearest across (its joined cell's furthest atom, of Ti, moved 0.10 Å)"], "bonding": "shortest distance across 2.20 Å (C–Ta, the film's atom first); contacts within 1.17 times their covalent radii and 0.7 Å of both atoms' shortest: C–Ta 8.9 per nm² at 2.20 Å, Ti–Ta 8.9 per nm² at 3.16–3.17 Å", "structure": {"cell_A": [[6.237, 0.0, 0.0], [-3.118, 5.401, 0.0], [0.0, 0.0, 38.4]], "symbols": "Al Ta C Ta C Ta C Ta Al Ta C Ta C Ta C Ta Al Ta C Ta C Ta C Ta Al Ta C Ta C Ta C Ta Ti Ti Ti Ti C C C C Ti Ti Ti Ti C Ti Ti Ti Ti C C C C Ti Ti Ti Ti C Ti Ti Ti Ti C C C C Ti Ti Ti Ti C", "substrate_atoms": 32, "positions_from_the_learned_potential_A": [[1.56, 0.9, 6.99], [6.23, 0.0, 9.18], [-0.0, 1.8, 10.38], [1.56, 0.9, 11.66], [3.12, 5.4, 12.97], [-0.01, 1.79, 14.31], [1.56, 0.9, 15.57], [-3.09, 5.39, 16.79], [0.0, 3.6, 6.99], [4.67, 2.7, 9.18], [-1.56, 4.5, 10.38], [-0.0, 3.6, 11.66], [4.68, 2.7, 12.97], [-1.56, 4.5, 14.3], [-0.0, 3.6, 15.57], [-1.56, 2.73, 16.8], [4.68, 0.9, 6.99], [3.11, 0.0, 9.18], [3.12, 1.8, 10.38], [4.68, 0.9, 11.66], [-0.0, 5.4, 12.97], [3.13, 1.79, 14.32], [4.68, 0.9, 15.57], [-0.03, 5.38, 16.79], [3.12, 3.6, 6.99], [1.56, 2.7, 9.18], [1.56, 4.5, 10.38], [3.12, 3.6, 11.66], [1.56, 2.7, 12.98], [1.56, 4.52, 14.31], [3.12, 3.6, 15.57], [1.56, 2.7, 16.76], [3.19, 0.04, 31.34], [6.16, 0.04, 31.34], [4.67, 2.62, 31.34], [1.56, 2.7, 31.41], [4.67, 0.91, 30.18], [-0.01, 3.61, 30.33], [1.56, 0.9, 30.33], [3.12, 3.61, 30.33], [-1.56, 4.51, 29.18], [0.07, 1.85, 29.1], [3.04, 1.85, 29.1], [1.55, 4.42, 29.1], [1.56, 2.7, 27.82], [3.05, 3.58, 26.54], [0.05, 3.57, 26.54], [1.56, 0.97, 26.54], [4.67, 0.9, 26.53], [-1.56, 4.51, 25.38], [3.12, 1.8, 25.38], [1.55, 4.5, 25.38], [-0.0, 1.8, 25.38], [1.56, 2.7, 24.23], [3.17, 0.03, 24.23], [6.18, 0.04, 24.22], [4.67, 2.64, 24.22], [4.67, 0.9, 22.93], [-0.06, 1.77, 21.63], [3.17, 1.77, 21.63], [1.56, 4.57, 21.63], [-1.56, 4.51, 21.62], [1.56, 2.7, 20.51], [6.23, 0.0, 20.49], [4.67, 2.7, 20.49], [3.12, 0.0, 20.5], [4.67, 0.9, 19.32], [3.16, 3.63, 19.33], [-0.04, 3.63, 19.33], [1.56, 0.86, 19.33], [-1.56, 4.5, 18.1]], "relaxed_positions_A": [[1.56, 0.9, 6.99], [6.23, 0.0, 9.18], [-0.0, 1.8, 10.38], [1.56, 0.9, 11.66], [3.12, 5.4, 12.98], [-0.01, 1.8, 14.33], [1.56, 0.9, 15.59], [-3.09, 5.38, 16.8], [0.0, 3.6, 6.99], [4.67, 2.7, 9.18], [-1.56, 4.5, 10.38], [-0.0, 3.6, 11.66], [4.68, 2.7, 12.98], [-1.57, 4.5, 14.32], [-0.0, 3.6, 15.59], [-1.56, 2.74, 16.8], [4.68, 0.9, 6.99], [3.11, 0.0, 9.18], [3.12, 1.8, 10.38], [4.68, 0.9, 11.66], [-0.0, 5.4, 12.98], [3.12, 1.8, 14.33], [4.67, 0.9, 15.59], [-0.03, 5.38, 16.8], [3.12, 3.6, 6.99], [1.56, 2.7, 9.18], [1.56, 4.5, 10.38], [3.12, 3.6, 11.66], [1.56, 2.7, 12.98], [1.56, 4.51, 14.33], [3.11, 3.6, 15.59], [1.56, 2.7, 16.8], [3.19, 0.04, 31.38], [6.16, 0.04, 31.38], [4.68, 2.62, 31.38], [1.56, 2.7, 31.45], [4.68, 0.9, 30.23], [-0.0, 3.6, 30.38], [1.56, 0.9, 30.38], [3.12, 3.6, 30.38], [-1.56, 4.5, 29.22], [0.08, 1.85, 29.14], [3.04, 1.85, 29.14], [1.56, 4.41, 29.14], [1.56, 2.7, 27.87], [3.06, 3.57, 26.58], [0.06, 3.56, 26.58], [1.57, 0.97, 26.58], [4.68, 0.9, 26.57], [-1.56, 4.5, 25.43], [3.12, 1.8, 25.43], [1.56, 4.5, 25.42], [0.0, 1.8, 25.43], [1.56, 2.7, 24.28], [3.18, 0.03, 24.27], [6.18, 0.04, 24.27], [4.67, 2.64, 24.27], [4.68, 0.9, 22.98], [-0.05, 1.78, 21.69], [3.17, 1.77, 21.69], [1.56, 4.56, 21.69], [-1.57, 4.51, 21.66], [1.56, 2.7, 20.55], [6.23, 0.0, 20.54], [4.68, 2.7, 20.54], [3.12, 0.0, 20.54], [4.68, 0.9, 19.39], [3.15, 3.62, 19.38], [-0.04, 3.62, 19.38], [1.56, 0.86, 19.38], [-1.56, 4.5, 18.12]], "largest_force_eV_per_A": 0.023}, "run_times": ["structure search with the learned potential PET-MAD and D3 (71 atoms): 95 s on 16 vCPUs (Intel Xeon).", "r²SCAN+rVV10 relaxation of a slab in our DFT code, 5 runs (32 to 71 atoms): 45 to 427 s each on 16 vCPUs (AMD EPYC, Intel Xeon).", "r²SCAN+rVV10 single point of a slab in our DFT code, 5 runs (32 to 71 atoms): 27 to 172 s each on 16 vCPUs (AMD EPYC)."]}